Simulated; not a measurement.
{"formula": "Ba2EuSbO6", "space_group": "Fm-3m", "property": "relaxed structure and ground state", "method": {"name": "r²SCAN+rVV10", "program": "dft", "spin_orbit_shift_from": {"band gap": "r²SCAN+rVV10+SOC", "formation energy": "r²SCAN+rVV10+SOC"}, "in_general": "The crystal is relaxed with density functional theory in a plane-wave PAW code, using r²SCAN+rVV10, with spin. That is r²SCAN, a meta-GGA functional, with the nonlocal rVV10 term for dispersion forces. DFT starts from a learned potential's guess (PET-MAD or PET-OMat) where that lies near the starting structure, and from the starting structure too where the guess goes far. A few collinear magnetic orders are tried wherever a moment survives, and the relaxation keeps the starting symmetry unless such an order lowers it. All this is at 0 K, for perfectly ordered crystals, without zero-point energy, spin–orbit coupling or a Hubbard U.", "caveats": ["r²SCAN puts Eu's filled 4f levels too high, which narrows the gap of a compound of divalent Eu or closes it, and its volume can be 5% too small. It also binds trivalent Eu too weakly, by about 0.6 eV for each Eu atom beyond its usual error, in our test against measurement."]}, "notes": ["r²SCAN puts Eu's filled 4f levels too high, which narrows the gap of a compound of divalent Eu or closes it, and its volume can be 5% too small. It also binds trivalent Eu too weakly, by about 0.6 eV for each Eu atom beyond its usual error, in our test against measurement."], "caution": "Some of these results are doubtful; see the notes after them.", "structure": {"cell": {"a": 8.485}, "sites": [["Ba", "8c", 0.25, 0.25, 0.25], ["Eu", "4a", 0, 0, 0], ["Sb", "4b", 0.5, 0.5, 0.5], ["O", "24e", 0.266, 0, 0]], "relaxed_in": "r²SCAN+rVV10", "starting_structure": "a measured one from the Crystallography Open Database", "before_relaxation": {"space_group": "Fm-3m", "cell": {"a": 8.489}, "sites": [["Ba", "8c", 0.25, 0.25, 0.25], ["Eu", "4a", 0, 0, 0], ["Sb", "4b", 0.5, 0.5, 0.5], ["O", "24e", 0.265, 0, 0]]}}, "values": {"volume_Å3_per_atom": 15.27, "density_g_per_cm3": 7.01, "formation_energy_eV_per_atom": -2.828, "cohesive_energy_eV_per_atom": 5.5, "band_gap_eV": 0.44, "least_direct_gap_eV": 0.54, "formation_energy_with_spin_orbit_eV_per_atom": -2.831, "band_gap_with_spin_orbit_eV": 0.45, "magnetic_order": "ferromagnetic", "net_spin_moment_μB_per_formula_unit": 6.0, "largest_atomic_spin_moment_μB": 5.89}, "measured": ["Measured at an unlisted temperature: a = 8.489 Å (Zeitschrift für anorganische und allgemeine Chemie 510, 194, 1984; COD 1535913). The relaxed volume is 0.1% smaller. In the measured cell, the relaxed fractional coordinates put every atom within 0.01 Å of its measured place."], "notes_on_the_results": {"notes": ["Relaxed Ba₂EuSbO₆: space group Fm-3m, 10 atoms in the primitive cell, 15.27 Å³ per atom, 7.01 g/cm³", "Neighbours: Ba has 12 O at 3.00 Å [BaO₁₂ cuboctahedron]. Eu has 6 O at 2.26 Å [EuO₆ octahedron]. Sb has 6 O at 1.99 Å [SbO₆ octahedron]. O has 1 Sb at 1.99 Å, 1 Eu at 2.26 Å and 4 Ba at 3.00 Å. The shortest Ba–Eu distance is 3.67 Å and Ba–Sb 3.67 Å.", "Formation energy: −2.828 eV per atom, from bcc Ba (space group Im-3m), distorted bcc Eu (space group Cmme, antiferromagnetic in r²SCAN+rVV10), rhombohedral Sb (space group R-3m) and O₂ molecules.", "A moment of about 6 μB marks Eu as trivalent, or nearly so. The real trivalent ion has no moment in its ground state, since its orbital moment, which is left out here, cancels its spin. r²SCAN+rVV10 also puts its one empty majority-spin 4f level at or just above the Fermi level, which closes any real gap or makes it far too narrow.", "Magnetism: undecided, since the lowest states are too close to rank with confidence. One has opposed spins and no net moment, and the results here are for another, which is ferromagnetic, with a net moment of 6.00 μB per formula unit (μ₀M = 0.458 T). The moments within atomic spheres, whose radii are about 0.4 of each atom's shortest bond and so grow with it, are Eu 5.89 μB.", "This is the lowest state found from 11 collinear starts. On one structure close to the final one, rougher runs with fewer k-points give the states these energies in meV per Eu, by the share of Eu–Eu pairs that are opposed: parallel, 0; 1/3 at 5.99 Å, +0.2; 2/3 at 5.99 Å, +1.1; all at 5.99 Å, +86. With each relaxed and with the full k-points, the best other state lies 0.2 meV per Eu higher. In the rougher runs, an opposed order at +0.2 meV per Eu has a gap in r²SCAN+rVV10 that is 0.15 eV wider than parallel spins'. In the list, the state at +86 is a metal.", "The starting symmetry leaves electrons in a partly filled degenerate level, so strains that split it were tried too, and led to this state.", "Parallel spins gain 250 meV per Eu on leaving the crystal's symmetry, under which the electrons share a degenerate level's orbitals equally. That comes from filling some of those orbitals rather than others, together with the distortion, and mostly from the filling if the atoms hardly move.", "Spin–orbit coupling, which is left out here, splits an f shell's levels by itself, so the real crystal may have no such gain and no such distortion.", "That distortion strains the crystal by up to 0.3%, which is averaged out in the structure above.", "Band gap (r²SCAN+rVV10): 0.44 eV, indirect. Both edges belong to the majority spin. The least direct gap within one spin is 0.54 eV, at L.", "Band gap in r²SCAN+rVV10, with spin–orbit coupling: 0.45 eV, against 0.44 eV without it.", "Spin moments in μB with the coupling (and without it, on the same k-mesh), started from the ground state's own along c: Eu 5.86 (5.89), net 5.97 (6.00) per formula unit. Orbital moments aren't counted.", "In r²SCAN+rVV10 the coupling lowers the formation energy by 0.003 eV per atom, to −2.831."], "on_the_method": {"caveats": ["A moment of about 6 μB marks Eu as trivalent, or nearly so. The real trivalent ion has no moment in its ground state, since its orbital moment, which is left out here, cancels its spin. r²SCAN+rVV10 also puts its one empty majority-spin 4f level at or just above the Fermi level, which closes any real gap or makes it far too narrow."]}}, "run_times": {"this_calculation": ["r²SCAN+rVV10 single point, 10 runs (spin-polarised): from 10 s (10 atoms, 4×4×4 k-mesh, light settings) to 2.1 min (20 atoms, 49 k-points, light settings) on 4 vCPUs (AMD EPYC), summing to 5.7 min.", "r²SCAN+rVV10 single point, 2 runs (20 atoms, spin-polarised): 18 s (64 k-points, light settings) and 19 s (150 k-points) on 16 vCPUs (AMD EPYC).", "r²SCAN+rVV10 relaxation, 2 runs (spin-polarised, 5 steps): 21 s (10 atoms, 6×6×6 k-mesh) and 41 s (20 atoms, 108 k-points) on 16 vCPUs (AMD EPYC).", "r²SCAN+rVV10 single point, 5 runs (10 atoms, spin-polarised): from 6 s (80 k-points, light settings) to 8 s (80 k-points) on 4 vCPUs (AMD EPYC), summing to 35 s.", "r²SCAN+rVV10 single point, 4 runs (spin-polarised): from 6 s (20 atoms, 48 k-points, light settings) to 43 s (10 atoms, 7×7×7 k-mesh) on 16 vCPUs, summing to 69 s.", "r²SCAN+rVV10 relaxation (10 atoms, 5×5×5 k-mesh, spin-polarised, 6 steps): 8 s on 16 vCPUs (AMD EPYC).", "r²SCAN+rVV10 single point with band energies, 3 runs (10 atoms, 7×7×7 k-mesh, spin-polarised): from 8 s (bands at 7 k-points) to 12 s (bands at 27 k-points) on 16 vCPUs, summing to 31 s.", "r²SCAN+rVV10+SOC single point with band energies (10 atoms, 80 k-points, bands at 14 k-points): 3.0 min on 16 vCPUs (AMD EPYC).", "Together these used 2.1 vCPU-hours."]}}